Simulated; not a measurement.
{"formula": "NbCoCuAl", "space_group": "F-43m", "property": "magnetic ordering temperature, exchange couplings and magnons", "method": {"name": "r²SCAN linear response, with a classical Monte Carlo", "program": "The DFT code and UppASD 6.0.2"}, "notes": ["The spins are turned slightly, with all the electrons free to relax, and the energy is mapped on E = −Σ J e·e over pairs of unit vectors, so a positive J favours parallel spins.", "The Curie–Weiss temperature is much rougher than an ordering temperature, and can have the wrong sign where couplings compete.", "A coupling's neighbours are the number of such pairs that an atom of its first site has, on average.", "The remaining notes are on the crystal's structure and ground state.", "r²SCAN puts the magnetic metals Cr, Fe and Co too low in energy beside many of their compounds, so one that has been made can seem unstable, most of all where that element is among its competing phases."], "caution": "Some of these results are doubtful; see the notes after them.", "structure": {"cell": {"a": 5.989}, "sites": [["Nb", "4a", 0, 0, 0], ["Co", "4c", 0.25, 0.25, 0.25], ["Cu", "4d", 0.75, 0.75, 0.75], ["Al", "4b", 0.5, 0.5, 0.5]], "relaxed_in": "r²SCAN", "starting_structure": "a calculated one from the Open Quantum Materials Database"}, "values": {"neel_temperature_K": 81, "mean_field_temperature_K": 130, "curie_weiss_temperature_K": -349, "model_keeps_the_order": true, "magnon_bandwidth_meV": 93, "mean_spins_by_hirshfeld_partitioning_μB": {"Co": 1.01}, "chief_couplings": [{"pair": "Co–Co", "distance_Å": 4.23, "neighbours": 6, "spins": "opposed", "J_meV": -1.98}, {"pair": "Co–Co", "distance_Å": 4.23, "neighbours": 6, "spins": "parallel", "J_meV": -1.3}, {"pair": "Co–Co", "distance_Å": 5.99, "neighbours": 6, "spins": "opposed", "J_meV": -7.18}, {"pair": "Co–Co", "distance_Å": 7.33, "neighbours": 6, "spins": "parallel", "J_meV": -1.19}, {"pair": "Co–Co", "distance_Å": 7.33, "neighbours": 6, "spins": "parallel", "J_meV": -0.79}, {"pair": "Co–Co", "distance_Å": 7.33, "neighbours": 12, "spins": "opposed", "J_meV": -0.39}, {"pair": "Co–Co", "distance_Å": 8.47, "neighbours": 6, "spins": "parallel", "J_meV": -1.0}, {"pair": "Co–Co", "distance_Å": 8.47, "neighbours": 6, "spins": "parallel", "J_meV": -0.56}, {"pair": "Co–Co", "distance_Å": 9.47, "neighbours": 12, "spins": "opposed", "J_meV": -0.75}, {"pair": "Co–Co", "distance_Å": 9.47, "neighbours": 12, "spins": "parallel", "J_meV": 0.04}, {"pair": "Co–Co", "distance_Å": 10.37, "neighbours": 2, "spins": "opposed", "J_meV": 0.39}, {"pair": "Co–Co", "distance_Å": 10.37, "neighbours": 6, "spins": "opposed", "J_meV": 0.22}, {"pair": "Co–Co", "distance_Å": 11.2, "neighbours": 48, "spins": "half opposed", "J_meV": {"from": 0.0, "to": 0.33}}]}, "ground_state": {"method": "r²SCAN", "program": "dft", "energy_above_hull_meV_per_atom": 110, "magnetic_order": "antiferromagnetic"}, "notes_on_the_results": {"notes": ["In this calculation it is a metal. The spins of Co are given the atoms' own moments, by Hirshfeld's partitioning, since the DFT code's figure for the moment that turns with each is much smaller, or of the other sign. The magnons depend on that choice, and are rough.", "All of one atom's couplings add up to: Co +39.1 meV. In such a sum each counts as positive where it favours this order. The model fades them out between 7 and 14 Å, and each sum is of the faded ones, though the chief couplings are given whole. Pairs that the crystal's symmetry relates have different couplings in this order, which no Heisenberg model on a rigid lattice would give. One cause may be that the order strains the cell, so that the pairs' lengths differ from those listed by up to 0.02 Å. The couplings are therefore averaged for all but the magnons, and then add up to: Co +33.5 meV. In the model, parallel spins lie 62 meV per spin above this order, with the structure held.", "In the model this order is stable against every small turn, so no spiral, canting or other order lies lower. But the DFT code, with all the couplings that its k-mesh gives and none faded out, warned that the order is unstable. So it is doubtful that the order holds, though the model keeps it.", "Moments this small change their size as they turn, which the model leaves out, so the temperatures may be wrong by a factor of two or more. Couplings that oppose this order cancel 49% of those that favour it. The Monte Carlo's figure is sensitive to errors in that share.", "The magnons are from linear spin-wave theory without anisotropy, and long waves travel at 55 km/s in the fastest direction. The long waves' speed in the slowest direction couldn't be settled. But that isn't given as a value, since its k-mesh doesn't give the distant couplings on which a metal's long waves depend. The higher magnons would be broadened by the electrons' spin flips. The model holds these small moments at a fixed size, so its magnons may be far off.", "The response is on a k-mesh of 256 points, with a smearing of 0.05 eV. The DFT code warned that this mesh is coarse for partly filled bands, so the couplings may be far off.", "The remaining notes are on the crystal's structure and ground state.", "Only some starts reach its moments, and DFT often gives such a metal moments that the real one lacks, so this one's may not be real.", "In its magnetic order, a distortion shifts atoms by up to 0.01 Å, which is averaged out in the structure that is given."]}, "run_times": {"this_property": ["r²SCAN single point (8 atoms, 196 k-points, spin-polarised, light settings): 5 s on 4 vCPUs (AMD EPYC).", "r²SCAN single point with exchange couplings (8 atoms, 256 k-points, spin-polarised): 3.7 min on 8 vCPUs (Intel Xeon).", "UppASD, classical Heisenberg Monte Carlo temperature scan with the model's ground state and spin waves (2 spins and 200 couplings per cell, supercells of some thousands of spins): 3.8 min on 2 vCPUs (AMD EPYC).", "Together these used 38 vCPU-minutes."]}}